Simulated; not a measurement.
{"formula": "BiCu3Ni4O12", "space_group": "Im-3", "property": "optical response and colour of a metal", "method": {"name": "r²SCAN+U (U = 3 eV on Cu and 2.4 eV on Ni)", "program": "dft", "known_error": "In our tests on 21 metals, its reflectance near 633 nm missed the measured one by 4 percentage points in the median, but by 19 to 28 in copper, TiN and AuAl₂, and in an earlier test by 38 in VN."}, "notes": ["The spectrum is that of independent particles, without local fields or spin–orbit coupling. The free electrons' damping isn't calculated, but taken as 0.1 eV. The transitions between bands are smeared by 0.1 eV, and their lifetimes, which would smooth peaks and dips, are left out.", "A reflectance is a flat surface's at normal incidence, and the colour is that of its mirror reflection in daylight. They and ε are means over polarisations. The film is free-standing and has that mean ε, and the sunlight is AM1.5G. The sphere is far smaller than the wavelength, and a value for a range is a mean over photon energy. The dip is the lowest clear local minimum from 390 to 750 nm, and its place is only rough.", "These are the figures of the magnetic order that is given, and can change much with that order. The plasma energy and colour can be far off if the moments are false.", "The lowest plasmon is taken as the first energy at which ε₁ rises through zero with an ε₂ under 2, or under 5 if that zero is sharp. The strongest peak of energy loss can lie far higher. Over 8 eV ε₁ often grazes zero, so the plasmon can be many eV wide, and another zero could have counted. Its energy hasn't been tested against measurement.", "The remaining notes are on the crystal's structure and ground state.", "r²SCAN+U can choose the wrong magnetic order, or give one to a crystal that really has none."], "caution": "The crystal's structure or ground state is in some doubt; see the notes after the results.", "structure": {"cell": {"a": 7.234}, "sites": [["Bi", "2a", 0, 0, 0], ["Cu", "6b", 0, 0.5, 0.5], ["Ni", "8c", 0.25, 0.25, 0.25], ["O", "24g", 0, 0.1735, 0.3107]], "relaxed_in": "r²SCAN+U (U = 3 eV on Cu and 2.4 eV on Ni)", "starting_structure": "a calculated one from the Alexandria database"}, "values": {"unscreened_plasma_energy_of_free_electrons_eV": 2.49, "lowest_plasmon_eV": 8.28, "interband_onset_eV": null, "reflectance_percent": {"450 nm": 27, "550 nm": 28, "633 nm": 32, "650 nm": 32}, "permittivity_at_633_nm": {"ε1": 2.7, "ε2": 7.5}, "dip_in_reflectance": {"wavelength_nm": 510, "reflectance_percent": 26}, "interband_ε2": {"0.5 eV": 26, "0.75 eV": 16, "1 eV": 14, "1.25 eV": 9.5, "1.5 eV": 8.3, "2 eV": 7.2, "3 eV": 6.9, "5 eV": 3.6}, "colour_CIELAB": {"L*": 60, "a*": 4, "b*": 1, "C*": 4}, "sunlight_absorbed_by_an_opaque_piece_percent": 62, "daylight_through_a_10_nm_film_percent": 54, "absorption_of_a_small_sphere_in_water_um2_per_um3": {"400 to 700 nm": 18, "700 to 1350 nm": 12}, "mean_interband_ε2_from_800_to_2500_nm": 14}, "ground_state": {"method": "r²SCAN+U", "program": "dft", "energy_above_hull_meV_per_atom": 56, "magnetic_order": "ferromagnetic"}, "notes_on_the_results": {"notes": ["The mean ε₁ first rises through zero at 1.29 eV, but with an ε₂ of 9.2 that is too damped to count as a plasmon. The lowest zero that is sharp, or has little loss, is the plasmon at 8.28 eV.", "Up to 8 eV, the mean ε₂ of the transitions between bands has local peaks of 8.5 at 3.6 eV and 8.7 at 6.2 eV. It is already over 1 at 0.3 eV, the lowest energy that is looked at, so no onset is given. A clear window, in which it stays under 1 just above the plasmon, is looked for only where the plasmon lies under 5 eV.", "Between 0.5 and 5 eV, a small sphere of it in water absorbs with its most prominent peak at 4.36 eV, where its cross-section for each volume is 62 μm² per μm³ and ε is 0.23 + 4.3i. The sphere's plasmon needs ε₁ near −3.5 and a small ε₂.", "The remaining notes are on the crystal's structure and ground state.", "The Ni ions lie on a symmetry axis and, by a rough count from the net moment, may have their d level partly filled, and no run started from a Jahn–Teller distortion that alternates from ion to ion. So r²SCAN+U could have missed a gap that needs such a distortion, or an order of the orbitals or charges.", "The crystal comes out as a metal with its U, which suits insulators: a U favours moments, and an order of charges or orbitals that would open a gap can be missed."]}, "run_times": {"this_property": ["r²SCAN+U single point with independent-particle optics (20 atoms, 8×8×8 k-mesh, 197 bands, k·p interpolation between the k-points, spin-polarised): 78 s on 16 vCPUs (AMD EPYC)."]}}